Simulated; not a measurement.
{"formula": "K3AuGe4", "space_group": "Pmmn", "property": "Mössbauer parameters", "of": {"nucleus": "197Au"}, "method": {"name": "r²SCAN", "program": "dft", "known_error": "Those of linear gold(I) were 11 to 38% too small, and those of square-planar gold(III) up to 1.9 mm/s off, most of all where the measured one is near zero."}, "notes": ["Spin–orbit coupling is left out, which can move the gradients at and beside Au. In our tests it moved some heavy elements' by next to nothing, and Bi's in Bi₂Se₃ by over half.", "The line was fitted to shifts from −1.47 to +2.45 mm/s, so one outside that range may be further off.", "The remaining notes are on the crystal's structure and ground state.", "In an intermetallic compound, boride, carbide or silicide of a transition metal, the gap in r²SCAN can be too wide as well as too narrow."], "structure": {"origin_choice": 2, "cell": {"a": 6.688, "b": 11.918, "c": 6.104}, "sites": [["K", "2a", 0.25, 0.25, 0.0761], ["K", "4e", 0.25, 0.0139, 0.6678], ["Au", "2b", 0.25, 0.75, 0.812], ["Ge", "4e", 0.25, 0.6346, 0.1744], ["Ge", "4f", 0.5462, 0.25, 0.5557]], "relaxed_in": "r²SCAN", "starting_structure": "a measured one from the Crystallography Open Database"}, "values": {"sites": {"Au": {"isomer_shift_mm_per_s": null, "quadrupole_splitting_mm_per_s": -4.97, "Vzz_1e21_V_per_m2": -46.7, "asymmetry": 0.12, "Vzz_axis": "along c"}}}, "ground_state": {"method": "r²SCAN", "program": "dft", "energy_above_hull_meV_per_atom": 0, "magnetic_order": "none"}, "notes_on_the_results": {"notes": ["The parameters are for atoms at rest. Velocities are for the γ ray of 77.3 keV. The splitting has the sign of eQVzz, for the ground level's tabulated quadrupole moment Q of +547 mb (Stone, IAEA, INDC(NDS)-0833, 2021).", "At Au the isomer shift comes out as +3.96 mm/s.", "By Löwdin's projections in the DFT code, Au's d orbitals hold 9.68 electrons, and dxy + dx²−y² − (dxz + dyz)/2 − dz² is +0.14, with z along the axis of Vzz. These counts move charge from anions to cations, so they compare only between sites with like neighbours, and to about 0.03 electron. A positive imbalance makes Vzz more positive, but uneven p orbitals, which aren't counted, often outweigh it.", "The isomer shift is against a source in Pt, from the density at the nucleus by a straight line that is fitted to the measured shifts of 12 sites. It misses those by nearly a fifth of their range, so the shift isn't given as a value."]}, "run_times": {"this_property": ["r²SCAN single point with electric field gradients (16 atoms, 72 k-points): 21 s on 4 vCPUs (Intel Xeon).", "r²SCAN single point (16 atoms, 72 k-points): 50 s on 4 vCPUs (AMD EPYC).", "Together these used 4.7 vCPU-minutes."]}}